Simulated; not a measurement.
{"formula": "RaMoF5", "space_group": "P2_12_12_1", "property": "electric field gradients and quadrupole couplings", "method": {"name": "r²SCAN+U (U = 2.7 eV on Mo)", "program": "dft", "known_error": "In our tests on 74 crystals, none a known magnet or with a U, 83 quadrupole couplings lay typically 10% from the measured ones, but small ones can be far off, and in four salts with nearly degenerate d orbitals Fe's Mössbauer splittings were mostly 1.6 to 3 times too large."}, "notes": ["The gradients are for atoms at rest. Vzz is the tensor's principal value of largest size. A coupling is the size of eQVzz/h, for the isotope's tabulated quadrupole moment Q (Stone, IAEA, INDC(NDS)-0833, 2021). A site's number counts its element's sites in the structure's order.", "We haven't compared a gradient at Ra with measurement, so the known error doesn't cover it.", "The gradients are those of the magnetic state, whose order, uneven filling of the orbitals or slight distortion can give a site a gradient or an asymmetry that the structure's symmetry forbids. Where it makes a site's atoms differ, the largest is given. An NQR line leaves out the hyperfine field of that order, which would split it.", "The values leave out spin–orbit coupling.", "The remaining notes are on the crystal's structure and ground state.", "Nearly all the compounds of Ra from which the hull is built are copies of like elements' compounds, so a missing competing phase is likelier than usual.", "The gap in r²SCAN+U may be too narrow, but a U on Mo or W can also open a gap in a crystal that is really a metal.", "r²SCAN+U can choose the wrong magnetic order, or give one to a crystal that really has none."], "caution": "Some of these results are doubtful; see the notes after them.", "structure": {"cell": {"a": 5.031, "b": 5.965, "c": 14.767}, "sites": [["Ra", "4a", 0.2316, 0.1612, 0.1586], ["Mo", "4a", 0.1752, 0.1456, 0.415], ["F", "4a", 0.0049, 0.3883, 0.4987], ["F", "4a", 0.0208, 0.8923, 0.4909], ["F", "4a", 0.1494, 0.6583, 0.1662], ["F", "4a", 0.1937, 0.0903, 0.8251], ["F", "4a", 0.1974, 0.599, 0.831]], "relaxed_in": "r²SCAN+U (U = 2.7 eV on Mo)", "starting_structure": "a guess, made by putting other elements into another crystal's structure, with its cell estimated from like compounds, by learned potentials and a fit to DFT's volumes"}, "values": {"sites": {"Ra": {"Vzz_1e21_V_per_m2": 5.42, "asymmetry": 0.8}, "Mo": {"Vzz_1e21_V_per_m2": -3.48, "asymmetry": 0.22, "Vzz_axis": "at 70° to its shortest bond (to F)", "isotope": "95Mo", "quadrupole_coupling_size_MHz": 1.85, "highest_NQR_line_MHz": 0.551}, "F1": {"Vzz_1e21_V_per_m2": 8.44, "asymmetry": 0.4}, "F2": {"Vzz_1e21_V_per_m2": 7.19, "asymmetry": 0.53}, "F3": {"Vzz_1e21_V_per_m2": 6.74, "asymmetry": 0.29}, "F4": {"Vzz_1e21_V_per_m2": 6.64, "asymmetry": 0.12}, "F5": {"Vzz_1e21_V_per_m2": 6.32, "asymmetry": 0.07}}}, "ground_state": {"method": "r²SCAN+U", "program": "dft", "energy_above_hull_meV_per_atom": 0, "magnetic_order": "antiferromagnetic", "kind_of_order_is_decided_in_this_method": false}, "notes_on_the_results": {"notes": ["By Löwdin's projections, Mo's d orbitals hold 4.12 electrons, and dxy + dx²−y² − (dxz + dyz)/2 − dz² is +0.02, with z along the axis of Vzz. These counts move charge from anions to cations, so they compare only between sites with like neighbours, and to about 0.03 electron. A positive imbalance makes Vzz more positive, but uneven p orbitals, which aren't counted, often outweigh it.", "Where the asymmetry is near 1, Vzz's sign and axis say little.", "The remaining notes are on the crystal's structure and ground state.", "The crystal's relaxation moved far from the starting structure.", "The magnetic order is undecided, since the lowest states are too close to rank with confidence.", "The gap depends on the order: in r²SCAN+U and on the same k-points, another state, with a net moment of 3.0 μB per formula unit, has a gap that is 0.10 eV narrower."]}, "run_times": {"this_property": ["r²SCAN+U single point with electric field gradients (28 atoms, 100 k-points, spin-polarised): 2.0 min on 16 vCPUs (Intel Xeon).", "r²SCAN+U single point (28 atoms, 100 k-points, spin-polarised): 77 s on 16 vCPUs (AMD EPYC).", "Together these used 52 vCPU-minutes."]}}